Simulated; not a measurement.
{"formula": "SrY2Zn3", "space_group": "P4/mmm", "property": "relaxed structure and formation energy", "method": {"name": "r²SCAN", "program": "dft", "known_error": "On alloys and other crystals with few anions or none in our tests, it missed measured formation enthalpies by 0.05 eV per atom and volumes by 1.5% on average. Its competing phases and elements may have used any of our builds. Put on one zero, their energies agreed within 0.13 meV per atom in nine of ten, but about one magnetic run in fifty ended in another state."}, "notes": ["A learned potential took the relaxation's first steps, and DFT finished it. No distortion of lower symmetry was looked for, except any that an order of spins or orbitals brings, so the crystal may be unstable against one.", "The hull is built from a list of measured and predicted phases of these elements, in the same method. Most of those were relaxed by a learned potential and then loosely by DFT, which in a few left the potential's cell as it was.", "In our tests the cohesive energies of 22 transition metals missed by 0.4 eV per atom on average, and a compound carries its elements' errors in proportion.", "The states at the Fermi level are averaged over about 0.1 eV.", "A label such as Zn1 counts that element's sites, in the structure's order.", "The formation energy is relative to fcc Sr (ferromagnetic in r²SCAN, unlike the real metal; the moments lower that metal by about 8 meV per Sr atom), hcp Y (ferromagnetic in r²SCAN, unlike the real metal; the moments lower that metal by about 40 meV per Y atom) and hcp Zn.", "Our list of phases has no other structure of this formula, so none was compared."], "values": {"formation_energy_eV_per_atom": -0.309, "energy_above_hull_meV_per_atom": 46, "cohesive_energy_eV_per_atom": 2.72, "band_gap_eV": 0.0, "states_at_fermi_level_per_eV_per_atom": 0.69, "unenhanced_sommerfeld_coefficient_mJ_per_K2_per_mol_of_atoms": 1.63, "density_g_per_cm3": 5.2, "volume_Å3_per_atom": 24.55, "magnetic_order": "none", "dimensions_of_bonding": 3, "is_polar": false, "nearest_neighbours_Å": {"Y–Zn": 3.03, "Sr–Zn": 3.38}, "neighbours": {"Sr": "8 Zn at 3.38 Å, 4 Sr at 3.66 Å and 2 Y at 3.76 Å", "Y": "8 Zn (4 at 3.03 and 4 at 3.12 Å), 5 Y (1 at 3.49 and 4 at 3.66 Å) and 1 Sr at 3.76 Å", "Zn1": "8 Y at 3.12 Å and 2 Zn at 3.33 Å", "Zn2": "4 Y at 3.03 Å, 1 Zn at 3.33 Å and 4 Sr at 3.38 Å"}, "lowest_mixture_of_other_formulas": [{"formula": "YZn2", "space_group": "Imma", "share_of_atoms": 0.5, "formation_energy_eV_per_atom": -0.453, "structure_is_by_analogy": true}, {"formula": "YZn", "space_group": "Pm-3m", "share_of_atoms": 0.333, "formation_energy_eV_per_atom": -0.385, "structure_is_from": "the Materials Project"}, {"formula": "Sr", "share_of_atoms": 0.167}], "energy_above_that_mixture_meV_per_atom": 46}, "structure": {"cell": {"a": 3.657, "c": 11.017}, "sites": [["Sr", "1a", 0, 0, 0], ["Y", "2g", 0, 0, 0.3417], ["Zn", "1d", 0.5, 0.5, 0.5], ["Zn", "2h", 0.5, 0.5, 0.1977]], "relaxed_in": "r²SCAN", "before_relaxation": {"source": "a calculated one from the Alexandria database", "space_group": "P4/mmm", "cell": {"a": 3.669, "c": 11.097}, "sites": [["Sr", "1a", 0, 0, 0], ["Y", "2g", 0, 0, 0.3425], ["Zn", "1d", 0.5, 0.5, 0.5], ["Zn", "2h", 0.5, 0.5, 0.1961]]}}, "notes_on_the_results": {"notes": ["No lower state came from starting with parallel or opposed spins."]}, "run_times": {"relaxation_and_ground_state": ["The learned potential PET-MAD, first guess at the structure, which DFT may not use (6 atoms): 12 s on 4 vCPUs (AMD EPYC).", "r²SCAN single point, 11 runs: from 7 s (6 atoms, 256 k-points, light settings) to 20 s (12 atoms, 128 k-points, spin-polarised, light settings) on 4 vCPUs (AMD EPYC), summing to 2.5 min.", "r²SCAN relaxation (6 atoms, 256 k-points, 4 steps): 13 s on 4 vCPUs (AMD EPYC).", "r²SCAN relaxation (6 atoms, 588 k-points, 4 steps): 7 s on 16 vCPUs (AMD EPYC).", "r²SCAN single point with band energies (6 atoms, 288 k-points, bands at 149 k-points): 15 s on 4 vCPUs (AMD EPYC).", "Together these used 15 vCPU-minutes."]}}